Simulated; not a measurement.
{"formula": "Hf8C5N3", "space_group": "R-3m", "property": "relaxed structure and formation energy", "method": {"name": "r²SCAN", "program": "dft", "known_error": "On alloys and other crystals with few anions or none in our tests, it missed measured formation enthalpies by 0.05 eV per atom and volumes by 1.5% on average. Its competing phases and elements may have used any of our builds. Put on one zero, their energies agreed within 0.13 meV per atom in nine of ten, but about one magnetic run in fifty ended in another state."}, "notes": ["A learned potential took the relaxation's first steps, and DFT finished it. No distortion of lower symmetry was looked for, except any that an order of spins or orbitals brings, so the crystal may be unstable against one.", "The values with spin–orbit coupling rest on a further run, with no atom moved. All the others leave it out.", "The hull is built from a list of measured and predicted phases of these elements, in the same method. Most of those were relaxed by a learned potential and then loosely by DFT, which in a few left the potential's cell as it was.", "In our tests the cohesive energies of 22 transition metals missed by 0.4 eV per atom on average, and a compound carries its elements' errors in proportion.", "The states at the Fermi level are averaged over about 0.1 eV.", "A label such as Hf1 counts that element's sites, in the structure's order.", "The formation energy is relative to hcp Hf, graphite and N₂ molecules.", "Our list of phases has no other structure of this formula, so none was compared."], "structure": {"cell": {"a": 6.505, "c": 15.935}, "sites": [["Hf", "6c", 0, 0, 0.2484], ["Hf", "18h", 0.166, 0.834, 0.084], ["C", "3a", 0, 0, 0], ["C", "3b", 0, 0, 0.5], ["C", "9d", 0.5, 0, 0.5], ["N", "9e", 0.5, 0, 0]], "relaxed_in": "r²SCAN", "before_relaxation": {"source": "a guess, made by putting other elements into another crystal's structure, and relaxing or resizing it with learned potentials", "space_group": "R-3m", "cell": {"a": 6.498, "c": 15.992}, "sites": [["Hf", "6c", 0, 0, 0.2476], ["Hf", "18h", 0.1659, 0.8341, 0.0842], ["C", "3a", 0, 0, 0], ["C", "3b", 0, 0, 0.5], ["C", "9d", 0.5, 0, 0.5], ["N", "9e", 0.5, 0, 0]]}}, "values": {"formation_energy_eV_per_atom": -1.457, "energy_above_hull_meV_per_atom": 5, "cohesive_energy_eV_per_atom": 7.92, "band_gap_eV": 0.0, "states_at_fermi_level_per_eV_per_atom": 0.2, "unenhanced_sommerfeld_coefficient_mJ_per_K2_per_mol_of_atoms": 0.47, "density_g_per_cm3": 13.05, "volume_Å3_per_atom": 12.17, "magnetic_order": "none", "formation_energy_with_spin_orbit_eV_per_atom": -1.454, "band_gap_with_spin_orbit_eV": 0.0, "states_at_fermi_level_with_spin_orbit_per_eV_per_atom": 0.2, "dimensions_of_bonding": 3, "is_polar": false, "nearest_neighbours_Å": {"Hf–C": 2.29, "Hf–N": 2.31}, "neighbours": {"Hf1": "3 C at 2.29 Å, 3 N at 2.31 Å and 12 Hf (3 at 3.22, 6 at 3.25 and 3 at 3.29 Å) [HfC₃N₃ octahedron]", "Hf2": "4 C (2 at 2.29 and 2 at 2.30 Å), 2 N at 2.31 Å and 12 Hf at 3.22 to 3.29 Å [HfC₄N₂ octahedron]", "C1": "6 Hf at 2.30 Å", "C2": "6 Hf at 2.30 Å", "C3": "6 Hf at 2.29 Å", "N": "6 Hf at 2.31 Å"}, "lowest_mixture_of_other_formulas": [{"formula": "Hf3C2N", "space_group": "Immm", "share_of_atoms": 0.75, "formation_energy_eV_per_atom": -1.428, "structure_is_from": "Alexandria"}, {"formula": "Hf2CN", "space_group": "I4_1/amd", "share_of_atoms": 0.25, "formation_energy_eV_per_atom": -1.568, "structure_is_from": "our own calculations"}], "energy_above_that_mixture_meV_per_atom": 5}, "notes_on_the_results": {"notes": ["Through its 3 C and 3 N, Hf1 shares edges with 12 Hf, and corners with 6 Hf (Hf–C/N–Hf 180°). Through its 4 C and 2 N, Hf2 shares edges with 12 Hf, and corners with 6 Hf (Hf–C/N–Hf 180°).", "The relaxed crystal is itself among the listed phases, one built by analogy with a form of U₈C₅N₃.", "No lower state came from starting with parallel spins."]}, "run_times": {"relaxation_and_ground_state": ["The learned potential PET-MAD, first guess at the structure, which DFT may not use (16 atoms): 13 s on 4 vCPUs (AMD EPYC).", "r²SCAN single point, 2 runs (16 atoms): 19 s (6×6×6 k-mesh, light settings) and 22 s (4×4×4 k-mesh, spin-polarised) on 4 vCPUs (AMD EPYC).", "r²SCAN single point, 3 runs (16 atoms): from 11 s (6×6×6 k-mesh, spin-polarised, light settings) to 13 s (8×8×8 k-mesh) on 16 vCPUs (AMD EPYC), summing to 36 s.", "r²SCAN relaxation (16 atoms, 6×6×6 k-mesh, 5 steps): 14 s on 16 vCPUs (AMD EPYC).", "r²SCAN single point with band energies (16 atoms, 6×6×6 k-mesh, bands at 116 k-points): 17 s on 16 vCPUs (AMD EPYC).", "r²SCAN single point with density of states (16 atoms, 98 k-points, 784-point k-mesh for the density of states): 10 s on 16 vCPUs (AMD EPYC).", "r²SCAN+SOC single point with density of states (16 atoms, 98 k-points, 784-point k-mesh for the density of states): 39 s on 16 vCPUs (AMD EPYC).", "Together these used 35 vCPU-minutes."]}}